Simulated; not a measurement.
{"material": "amorphous SiO₂/largely crystalline HfO₂ with an oxide layer of 75% Rb and 25% U", "family": "dipole layers between amorphous silica and largely crystalline hafnia", "design": {"dopant": "Rb", "codopant": "U", "share": 25}, "added_cations_1e14_per_cm2": {"Rb": 5.44, "U": 1.81}, "method": "Learned potentials made this structure. NEP89 quenched the two films, and PET-MAD relaxed them, and then, with every mass set to 25 u, melted the middle of the stack at 5000 K, held it at 3200 K for 4.5 ps, cooled it to 1400 K in 9 ps and then to 100 K, and relaxed it. r²SCAN at 500 eV (PAW, Γ point, dipole correction) then relaxed it for up to 12 steps, towards 0.12 eV/Å. Atoms tagged 0 stayed where the potentials put them, and those tagged 2 moved as one body. The undoped stacks' and crystalline oxides' values were calculated beforehand in the DFT code, with the same PAW files. A threshold shift is the vacuum step of a blank, which is the same stack with a layer of HfO₂, less this stack's.", "check_against_measurements": "This method missed its check: for six elements, differences between mean shifts were 0.32 V off, where 0.25 was allowed and predicting no change gives 0.44. That supports a large change's direction, and not its size. The other quantities are unchecked. No measured shift was compared for Rb. No measured shift was compared for U.", "limits": "There is no silicon channel, gate metal or fixed charge, and the layer was put at the interface by hand. The potentials have no explicit long-range electrostatics. PET-MAD's energies favour large dipoles more than r²SCAN's do, so it probably exaggerates differences between layers. The slab's free faces can set its gap. The melt's height is fixed by an assumed volume for each oxide, which the added thickness mostly repeats.", "note": "This is one small glass. Its step scatters from glass to glass by 0.6 to 1.2 V, depending on the layer, so only the mean of many is a prediction. A state's shares are as the DFT code divides it among the atoms, and another division would give other shares.", "zero_of_the_shifts": "The blank only adds HfO₂ to HfO₂, which should shift nothing, yet its vacuum step lies 0.26 ± 0.05 V from that of the stack with no layer, for an unknown cause. So the zero of these shifts is unsure by about that much, and those from the blank were mostly more negative than the measured ones.", "threshold_shift_of_all_cells_V": {"mean": -1.321, "standard_error": 0.109, "cells": 113, "mean_from_the_stack_with_no_layer": -1.048}, "r2SCAN": {"vacuum_step_hafnia_less_silica_eV": -0.116, "slab_gap_eV": 1.643, "highest_filled_state_shares": {"O": 0.94, "Si": 0.0, "Hf": 0.05, "Rb": 0.01, "U": 0.01}, "lowest_empty_state_shares": {"O": 0.12, "Si": 0.0, "Hf": 0.01, "Rb": 0.0, "U": 0.87}, "threshold_shift_V": -1.174, "largest_force_left_eV_per_angstrom": 0.112, "dopants": {"Rb": {"effective_coordination_number": 6.42, "oxygen_bond_angstrom": 3.028, "share_of_its_oxygens_on_Si": 0.62, "share_of_its_oxygens_on_Hf": 0.46}, "U": {"effective_coordination_number": 4.89, "oxygen_bond_angstrom": 2.085, "share_of_its_oxygens_on_Si": 0.08, "share_of_its_oxygens_on_Hf": 0.83}}, "Si_O_Si_bridges": 44, "oxygens_on_one_Si": 8, "O_O_bonds": 0}, "structure_from_the_learned_potentials": {"cell_angstrom": [10.5, 10.5, 30.0], "elements": "O O O Si O Si Si Si Si O O O Si O O Si O O Si O Si O O Si O Si O Si O Si O O O O O Si O O Si O Si O O O O O O Si O O O O O O O Si O Si Si Si Si O Si O O O O O Si O O O O Hf O Hf Hf O O O O O O O O O Hf Hf O O O Hf O Hf O O O O Hf O Hf O O O Hf O Hf Hf O O O O Hf Hf Hf O Hf Hf O Hf O O O Hf Hf Hf O O O Hf O Hf O O O O O O O O Hf O O O Rb O Rb O Rb U O O O Rb O O Rb U Rb O O", "tags": "10100111100101111100001100001000111111010101001000010001111010110101010022122122122221112121112222212211211121221221111211112212122111212111122211111111111111111", "positions_angstrom": [[1.722, 4.624, 10.686], [8.64, 5.703, 7.7], [2.151, 9.754, 9.325], [5.654, 4.928, 6.89], [6.681, 10.021, 9.0], [5.343, 0.322, 8.708], [0.964, 4.287, 12.094], [2.962, 7.104, 16.735], [0.978, 4.483, 9.186], [6.353, 4.644, 8.337], [8.553, 8.902, 7.582], [1.104, 2.697, 12.43], [1.719, 0.686, 8.681], [8.008, 1.196, 11.887], [8.203, 6.341, 12.107], [9.004, 10.479, 11.539], [4.592, 0.798, 10.062], [1.627, 5.237, 13.194], [2.967, 1.622, 6.112], [2.766, 3.223, 5.801], [8.082, 9.222, 9.079], [2.188, 3.916, 8.17], [7.845, 7.844, 9.922], [1.325, 1.338, 11.592], [8.873, 7.211, 5.553], [7.969, 4.474, 8.547], [9.904, 9.843, 5.541], [2.728, 4.519, 6.755], [9.22, 4.974, 17.122], [0.227, 0.651, 6.082], [0.451, 7.987, 6.923], [4.494, 1.259, 5.619], [7.346, 3.733, 12.484], [9.114, 10.148, 9.932], [7.842, 4.649, 10.164], [3.394, 8.789, 8.896], [1.386, 1.583, 9.984], [6.035, 7.603, 11.896], [8.563, 2.838, 6.159], [2.83, 0.884, 12.023], [8.208, 5.837, 6.129], [5.412, 1.882, 12.241], [2.876, 1.287, 7.706], [7.102, 1.845, 14.349], [8.455, 3.114, 7.773], [5.592, 3.574, 6.025], [3.656, 6.89, 18.128], [9.53, 8.482, 6.369], [0.432, 0.506, 7.698], [6.58, 5.996, 6.082], [1.726, 0.815, 5.42], [4.089, 8.205, 10.229], [4.114, 5.325, 7.016], [0.811, 6.047, 8.709], [7.326, 1.817, 5.744], [7.604, 7.728, 11.537], [4.793, 9.772, 12.27], [4.411, 0.73, 11.681], [4.532, 8.224, 11.81], [1.43, 6.865, 7.457], [6.975, 2.129, 12.828], [1.761, 5.754, 6.306], [8.339, 4.756, 11.679], [10.093, 3.835, 9.35], [8.563, 4.352, 5.474], [3.469, 7.34, 12.593], [5.712, 1.647, 7.858], [4.426, 9.66, 8.012], [5.797, 2.002, 6.287], [8.403, 9.044, 12.126], [2.737, 7.598, 8.087], [9.898, 2.016, 5.778], [8.334, 3.046, 22.767], [9.807, 10.045, 24.151], [3.848, 7.31, 15.389], [9.809, 3.046, 24.151], [1.97, 8.295, 23.048], [4.457, 8.039, 20.377], [0.603, 4.794, 24.519], [3.083, 6.545, 22.764], [0.95, 2.725, 18.4], [5.804, 6.547, 22.57], [8.662, 1.297, 24.58], [3.411, 4.796, 24.578], [8.332, 6.549, 22.768], [0.467, 0.666, 16.019], [7.686, 1.12, 19.146], [10.374, 1.132, 17.898], [0.602, 8.296, 24.522], [9.742, 8.481, 20.235], [5.803, 10.046, 22.57], [5.439, 9.727, 20.575], [4.514, 5.346, 20.384], [10.406, 6.477, 20.515], [0.556, 3.045, 22.563], [5.851, 1.295, 24.527], [3.085, 3.046, 22.763], [8.662, 8.298, 24.58], [4.557, 3.044, 24.154], [1.648, 1.294, 20.976], [7.22, 1.297, 23.055], [3.41, 1.296, 24.577], [9.969, 4.397, 20.231], [1.159, 10.274, 18.588], [7.222, 4.796, 23.054], [1.818, 8.324, 16.66], [3.006, 6.661, 20.018], [0.58, 10.012, 20.441], [0.554, 10.044, 22.564], [6.498, 10.0, 18.917], [0.554, 6.546, 22.565], [8.663, 4.798, 24.579], [0.124, 6.289, 17.023], [7.218, 8.297, 23.057], [1.972, 4.794, 23.048], [9.621, 0.851, 19.959], [2.172, 6.915, 14.184], [1.202, 3.175, 20.287], [9.512, 7.932, 17.231], [4.554, 10.045, 24.154], [1.047, 6.453, 18.868], [5.997, 2.278, 18.684], [1.839, 5.079, 20.938], [8.37, 4.416, 18.877], [1.971, 1.296, 23.047], [9.808, 6.546, 24.151], [8.685, 2.528, 18.089], [5.852, 4.795, 24.524], [9.114, 9.557, 14.649], [4.555, 6.544, 24.154], [5.806, 3.045, 22.569], [6.239, 6.403, 20.06], [6.996, 1.398, 20.978], [8.6, 6.424, 19.524], [3.41, 8.296, 24.576], [6.473, 4.863, 18.606], [0.602, 1.296, 24.519], [1.747, 8.129, 20.909], [7.086, 4.651, 20.945], [7.046, 8.311, 20.886], [8.189, 8.469, 18.788], [3.082, 10.046, 22.764], [8.331, 10.047, 22.767], [5.85, 8.296, 24.529], [4.646, 4.524, 10.651], [0.132, 6.977, 15.05], [3.382, 1.053, 17.742], [2.043, 5.827, 16.212], [0.73, 7.796, 11.088], [5.138, 3.038, 20.317], [4.486, 1.035, 20.488], [9.856, 4.48, 12.123], [1.468, 8.762, 13.906], [9.532, 3.024, 14.968], [3.292, 3.189, 19.683], [6.594, 7.456, 18.319], [6.591, 10.027, 15.606], [0.159, 9.121, 15.546], [6.236, 5.797, 16.112], [8.695, 10.312, 17.781], [0.074, 0.314, 11.942]]}, "structure_after_r2SCAN": {"cell_angstrom": [10.5, 10.5, 30.0], "elements": "O O O Si O Si Si Si Si O O O Si O O Si O O Si O Si O O Si O Si O Si O Si O O O O O Si O O Si O Si O O O O O O Si O O O O O O O Si O Si Si Si Si O Si O O O O O Si O O O O Hf O Hf Hf O O O O O O O O O Hf Hf O O O Hf O Hf O O O O Hf O Hf O O O Hf O Hf Hf O O O O Hf Hf Hf O Hf Hf O Hf O O O Hf Hf Hf O O O Hf O Hf O O O O O O O O Hf O O O Rb O Rb O Rb U O O O Rb O O Rb U Rb O O", "tags": "10100111100101111100001100001000111111010101001000010001111010110101010022122122122221112121112222212211211121221221111211112212122111212111122211111111111111111", "positions_angstrom": [[1.772, 4.593, 10.669], [8.64, 5.703, 7.7], [2.163, 9.755, 9.319], [5.654, 4.928, 6.89], [6.681, 10.021, 9.0], [5.346, 0.326, 8.711], [1.068, 4.257, 12.103], [3.625, 6.856, 16.655], [1.002, 4.482, 9.192], [6.353, 4.644, 8.337], [8.553, 8.902, 7.582], [1.076, 2.656, 12.412], [1.719, 0.686, 8.681], [8.118, 1.133, 11.918], [8.234, 6.302, 12.099], [9.104, 10.426, 11.535], [4.635, 0.796, 10.085], [1.881, 5.093, 13.188], [2.967, 1.622, 6.112], [2.766, 3.223, 5.801], [8.082, 9.222, 9.079], [2.188, 3.916, 8.17], [7.902, 7.832, 9.908], [1.388, 1.314, 11.585], [8.873, 7.211, 5.553], [7.969, 4.474, 8.547], [9.904, 9.843, 5.541], [2.728, 4.519, 6.755], [9.941, 4.683, 17.204], [0.227, 0.651, 6.082], [0.451, 7.987, 6.923], [4.494, 1.259, 5.619], [7.501, 3.656, 12.484], [9.132, 10.136, 9.922], [7.892, 4.635, 10.166], [3.407, 8.799, 8.874], [1.417, 1.584, 9.982], [6.13, 7.644, 11.845], [8.563, 2.838, 6.159], [2.906, 0.944, 12.034], [8.208, 5.837, 6.129], [5.534, 1.821, 12.285], [2.876, 1.287, 7.706], [7.247, 1.778, 14.384], [8.455, 3.114, 7.773], [5.592, 3.574, 6.025], [4.453, 6.654, 17.989], [9.53, 8.482, 6.369], [0.432, 0.506, 7.698], [6.58, 5.996, 6.082], [1.726, 0.815, 5.42], [4.163, 8.238, 10.177], [4.114, 5.325, 7.016], [0.811, 6.047, 8.709], [7.326, 1.817, 5.744], [7.698, 7.705, 11.522], [4.781, 9.738, 12.277], [4.482, 0.72, 11.706], [4.616, 8.204, 11.753], [1.43, 6.865, 7.457], [7.103, 2.068, 12.86], [1.761, 5.754, 6.306], [8.443, 4.723, 11.674], [10.127, 3.806, 9.348], [8.563, 4.352, 5.474], [3.63, 7.18, 12.457], [5.712, 1.647, 7.858], [4.424, 9.685, 7.985], [5.797, 2.002, 6.287], [8.532, 8.987, 12.142], [2.737, 7.598, 8.087], [9.898, 2.016, 5.778], [9.303, 2.833, 22.778], [10.777, 9.832, 24.163], [4.401, 7.063, 15.24], [10.779, 2.832, 24.163], [2.94, 8.082, 23.06], [5.312, 7.818, 20.387], [1.573, 4.58, 24.53], [4.053, 6.332, 22.775], [1.845, 2.496, 18.436], [6.774, 6.334, 22.581], [9.632, 1.084, 24.591], [4.381, 4.582, 24.589], [9.301, 6.335, 22.779], [1.129, 0.462, 16.03], [8.527, 0.81, 19.064], [11.256, 0.914, 17.968], [1.572, 8.083, 24.533], [10.631, 8.215, 20.251], [6.773, 9.832, 22.582], [6.279, 9.483, 20.628], [5.363, 5.16, 20.399], [11.34, 6.244, 20.561], [1.526, 2.832, 22.575], [6.821, 1.082, 24.538], [4.055, 2.832, 22.774], [9.632, 8.084, 24.592], [5.527, 2.831, 24.165], [2.545, 1.064, 20.966], [8.19, 1.084, 23.067], [4.38, 1.083, 24.588], [10.91, 4.112, 20.276], [2.069, 10.065, 18.601], [8.192, 4.583, 23.065], [2.448, 8.039, 16.652], [3.877, 6.439, 19.939], [1.474, 9.755, 20.453], [1.524, 9.831, 22.576], [7.362, 9.639, 18.968], [1.524, 6.333, 22.576], [9.633, 4.585, 24.59], [0.821, 6.019, 17.094], [8.188, 8.084, 23.068], [2.942, 4.581, 23.06], [10.454, 0.498, 19.94], [2.577, 6.718, 14.208], [2.18, 2.951, 20.313], [10.193, 7.647, 17.282], [5.524, 9.832, 24.166], [1.895, 6.21, 18.857], [6.744, 1.768, 18.559], [2.763, 4.883, 20.922], [9.276, 4.147, 19.057], [2.941, 1.083, 23.059], [10.777, 6.333, 24.162], [9.545, 2.279, 18.159], [6.822, 4.582, 24.535], [9.658, 9.362, 14.732], [5.525, 6.331, 24.165], [6.776, 2.832, 22.581], [7.086, 6.144, 20.281], [7.941, 1.317, 20.888], [9.565, 6.151, 19.519], [4.379, 8.082, 24.587], [7.229, 4.209, 18.874], [1.572, 1.083, 24.53], [2.639, 7.883, 20.889], [8.132, 4.53, 21.012], [7.929, 8.068, 20.928], [9.003, 8.16, 18.89], [4.052, 9.833, 22.775], [9.301, 9.833, 22.778], [6.82, 8.082, 24.54], [4.72, 4.669, 10.815], [0.669, 6.742, 15.127], [4.187, 0.999, 17.529], [2.682, 5.562, 16.19], [0.847, 7.729, 11.268], [6.102, 2.733, 20.218], [5.377, 0.81, 20.599], [9.981, 4.585, 12.126], [1.886, 8.594, 13.978], [9.849, 2.653, 15.091], [4.248, 2.962, 19.622], [7.446, 7.004, 18.475], [7.169, 9.837, 15.695], [0.693, 8.926, 15.673], [6.758, 5.383, 16.401], [9.557, 10.041, 17.72], [0.184, 0.229, 11.914]]}, "run_times": ["melt and quench of 2 cells with the learned potential PET-MAD, 64 runs (161 atoms): 2,244 to 7,553 s each on 4 vCPUs (AMD EPYC, Intel Xeon).", "r²SCAN relaxation, 122 runs (161 atoms): 326 to 2,683 s each on 16 vCPUs (AMD EPYC, Intel Xeon).", "HSE06 single point, 2 runs (161 atoms): 611 to 837 s each on 16 vCPUs (AMD EPYC)."]}